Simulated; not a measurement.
{"formula": "SrPt2SbAs", "space_group": "P4/nmm", "property": "Mössbauer parameters", "of": {"nucleus": "121Sb"}, "method": {"name": "r²SCAN", "program": "dft", "known_error": "In our tests its isomer shifts missed 16 measured ones by 0.5 mm/s on average, and its quadrupole couplings missed 83 measured ones of various elements, three of them Sb's, by 10% in the median."}, "notes": ["The parameters are for atoms at rest. Velocities are for the γ ray of 37.13 keV. The coupling is eQVzz, for the ground level's tabulated quadrupole moment Q of −543 mb (Stone, IAEA, INDC(NDS)-0833, 2021).", "The isomer shift is against InSb, from the density at the nucleus by a straight line that is fitted to the measured shifts of 16 sites. In our tests that line put InSb itself at +0.47 mm/s, and not at zero. How well it ranks similar crystals hasn't been tested.", "Spin–orbit coupling is left out, which can move the gradients at and beside Pt and Sb. In our tests it moved some heavy elements' by next to nothing, and Bi's in Bi₂Se₃ by over half."], "caution": "Some of these results are doubtful; see the notes after them.", "values": {"sites": {"Sb": {"isomer_shift_mm_per_s": 1.56, "quadrupole_coupling_mm_per_s": -1.12, "Vzz_1e21_V_per_m2": 2.55, "asymmetry": 0, "Vzz_axis": "along c (towards a neighbouring Pt)"}}}, "structure": {"origin_choice": 2, "cell": {"a": 4.609, "c": 10.217}, "sites": [["Sr", "2c", 0.25, 0.25, 0.261], ["Pt", "2a", 0.75, 0.25, 0], ["Pt", "2c", 0.25, 0.25, 0.6052], ["Sb", "2c", 0.25, 0.25, 0.865], ["As", "2b", 0.75, 0.25, 0.5]], "relaxed_in": "r²SCAN", "starting_structure": "a calculated one from the Open Quantum Materials Database"}, "ground_state": {"method": "r²SCAN", "program": "dft", "energy_above_hull_meV_per_atom": 14, "magnetic_order": "none"}, "notes_on_the_results": {"notes": ["At Sb, a coarser mesh of k-points changes the quadrupole coupling by 0.06 mm/s.", "By Löwdin's projections, Sb's valence shell holds 1.53 s and 3.45 p electrons, of which the p orbital along the axis of Vzz holds 1.11 electrons, and the two across it 1.17 each on average. These counts move charge from anions to cations, so they compare only between sites with like neighbours, and to about 0.03 electron. In our tests an imbalance of under 0.2 electron followed the gradient poorly. In a few test crystals an s electron was worth about −19 mm/s of shift, and a p electron +1."]}, "run_times": {"this_property": ["r²SCAN single point with electric field gradients, 2 runs (10 atoms): 10 s (968 k-points) and 20 s (1,800 k-points) on 16 vCPUs (AMD EPYC).", "r²SCAN single point (10 atoms, 432 k-points): 36 s on 4 vCPUs (AMD EPYC).", "Together these used 10 vCPU-minutes."]}}